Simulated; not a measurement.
{"formula": "BaZrS3", "space_group": "Pnma", "property": "Seebeck coefficient against doping and temperature", "of": {"carriers": "holes"}, "method": {"name": "Boltzmann equation at a constant relaxation time, on HSE06's bands with spin–orbit coupling, as our own script fitted them to its levels and r²SCAN's", "program": "The DFT code and BoltzTraP2 26.3.1", "known_error": "In our only tests with gaps over 1 eV in r²SCAN, on three oxides and TiCoSb, whose gaps reach 2.2 eV, it fell short of all 14 measured coefficients, typically by a third. Our checks add no k-points between the lines that a note describes, so a value can occasionally be off by several times what they show, above all where many bands cross near an edge, as in a supercell."}, "notes": ["Each mass is that of one parabolic band with as many holes and the same conductivity or Seebeck coefficient.", "The values without an axis are for grains of all orientations side by side.", "While one sign of carrier conducts, the coefficient depends on how the relaxation time changes with energy, and not on its length. The second set of values has scattering in proportion to the density of states, which in doped crystals missed measurements by more, nearly always falling short, and sometimes had the wrong sign.", "Doping only moves the Fermi level in the static crystal's bands, which is crude at 10²¹ per cm³. Phonon drag and polarons are left out, and whether the crystal can be so doped or so heated isn't calculated.", "The remaining notes are on the crystal's structure and ground state.", "The gap in r²SCAN+rVV10 is typically 20 to 30% too narrow, by our tests."], "caution": "Some of these results are doubtful; see the notes after them.", "structure": {"cell": {"a": 7.098, "b": 9.993, "c": 7.011}, "sites": [["Ba", "4c", 0.0467, 0.25, 0.4902], ["Zr", "4a", 0, 0, 0], ["S", "4c", 0.4951, 0.25, 0.5633], ["S", "8d", 0.2105, 0.533, 0.7105]], "relaxed_in": "r²SCAN+rVV10", "starting_structure": "a calculated one from the Materials Project"}, "values": {"net_doping_per_cm3": [1e+18, 1e+19, 1e+20, 1e+21], "seebeck_coefficient_microvolt_per_K": {"300 K": [558, 370, 226, 105], "600 K": [734, 536, 344, 171], "900 K": [798, 600, 403, 215]}, "seebeck_coefficient_with_scattering_by_density_of_states_microvolt_per_K": {"300 K": [386, 194, 45, 30], "600 K": [560, 363, 177, 61], "900 K": [658, 461, 268, 113]}, "seebeck_coefficient_by_axis_microvolt_per_K": {"a": {"300 K": [533, 347, 208, 96], "600 K": [724, 527, 336, 172], "900 K": [800, 602, 406, 222]}, "b": {"300 K": [579, 389, 236, 109], "600 K": [737, 539, 345, 166], "900 K": [793, 595, 398, 207]}, "c": {"300 K": [565, 378, 236, 107], "600 K": [742, 544, 351, 175], "900 K": [803, 605, 408, 218]}}, "conductivity_over_relaxation_time_1e18_per_ohm_m_s": {"300 K": [0.028, 0.27, 2.2, 16], "600 K": [0.016, 0.16, 1.6, 14], "900 K": [0.013, 0.13, 1.3, 12]}, "conductivity_over_relaxation_time_by_axis_1e18_per_ohm_m_s": {"a": {"300 K": [0.032, 0.3, 2.3, 15], "600 K": [0.016, 0.16, 1.5, 12], "900 K": [0.012, 0.12, 1.2, 11]}, "b": {"300 K": [0.029, 0.28, 2.5, 19], "600 K": [0.019, 0.19, 1.8, 16], "900 K": [0.015, 0.15, 1.4, 13]}, "c": {"300 K": [0.022, 0.22, 1.8, 14], "600 K": [0.014, 0.14, 1.4, 12], "900 K": [0.011, 0.11, 1.1, 10]}}, "undoped_seebeck_coefficient_microvolt_per_K": {"900 K": -761}, "undoped_seebeck_coefficient_with_scattering_by_density_of_states_microvolt_per_K": {"900 K": -930}, "undoped_seebeck_coefficient_by_axis_microvolt_per_K": {"a": {"900 K": -746}, "b": {"900 K": -790}, "c": {"900 K": -734}}, "undoped_conductivity_over_relaxation_time_1e18_per_ohm_m_s": {"900 K": 0.00027}, "undoped_conductivity_over_relaxation_time_by_axis_1e18_per_ohm_m_s": {"a": {"900 K": 0.00025}, "b": {"900 K": 0.00035}, "c": {"900 K": 0.00023}}, "undoped_carriers_of_each_sign_per_cm3": {"900 K": 3500000000000000.0}, "fermi_level_below_the_valence_band_top_eV": {"300 K": [-0.08, -0.02, 0.05, 0.14], "600 K": [-0.27, -0.16, -0.03, 0.11], "900 K": [-0.5, -0.32, -0.14, 0.06]}, "conductivity_mass_in_electron_masses": {"300 K": [1.0, 1.1, 1.3, 1.8], "600 K": [1.7, 1.7, 1.8, 2.1], "900 K": [2.2, 2.2, 2.2, 2.4]}, "seebeck_mass_in_electron_masses": {"300 K": [1.6, 1.8, 2.6, 3.8], "600 K": [3.2, 3.2, 3.4, 3.7], "900 K": [3.5, 3.5, 3.6, 3.6]}, "highest_power_factor_over_relaxation_time_1e10_W_per_m_K2_s": {"300 K": 18, "600 K": 39, "900 K": 53}, "doping_at_that_power_factor_per_cm3": {"300 K": 6e+20, "600 K": 1e+21, "900 K": 1e+21}, "seebeck_coefficient_at_that_power_factor_microvolt_per_K": {"300 K": 131, "600 K": 171, "900 K": 215}, "gap_of_these_bands_eV": 1.75}, "ground_state": {"method": "r²SCAN+rVV10", "program": "dft", "energy_above_hull_meV_per_atom": 0, "magnetic_order": "none"}, "notes_on_the_results": {"notes": ["The bands are r²SCAN's, corrected by a fit to HSE06's own levels at 35 k-points. Near the edges the fit misses a point that is left out of it by about 5 meV, on average.", "The bands have a gap of 1.75 eV, against a gap of 1.30 eV in r²SCAN with spin–orbit coupling.", "Within 0.3 eV of their top, the valence bands have maxima at Γ (one valley), at Γ (one valley, 0.04 eV lower), at the zone-boundary point k = (0.5, 0, 0.5) (one valley, shared by 2 bands, 0.09 eV lower), at a point near k = (0, 0, 0.07) (2 valleys, 0.17 eV lower) and further off at other points. Here k is in the reciprocal axes of the conventional cell. Valleys with a barrier of under 15 meV between them count as one. Where two bands cross, the interpolation can make the crossing look like a valley.", "The sums count the calculated bands' states within 1.2 eV of the band edges, with BoltzTraP2's limit on the Fermi function's argument (fd._FD_XMAX) set to 60. For the second set, our script finds the mean squared velocity at each energy in bins of 0.005 meV, on up to eight randomly shifted k-meshes.", "BoltzTraP2 interpolated the bands from 647 k-points that symmetry leaves distinct, and misses further points near the edges by about 1 meV. The crystal's lattice planes lie up to 10.0 Å apart, so each k-point near a band edge was put on a line of 12 across the zone, at right angles to those planes. As a check, the sums were repeated with lines of half as many, and with a Fourier series that is smoother from one line to the next, each time with other random shifts. That changes the given tables of Seebeck coefficients and conductivities by 3% or less, with a coefficient's size taken as at least 86 μV/K and at most 500.", "The undoped values hang on the gap, and the coefficient above all on the assumption that electrons and holes have the same relaxation time. At 900 K they hold only for a perfect crystal, since a real one's defects can outnumber so few carriers. At 300 and 600 K so few carriers cross the gap that they aren't given.", "The highest power factor is sought among the dopings of 10¹⁷ to 10²¹ per cm³ that give the coefficient the carriers' own sign, and leave the Fermi level within 0.5 eV of the gap. At 600 and 900 K it is still rising at one of those limits."]}, "run_times": {"this_property": ["r²SCAN single point, 2 runs (20 atoms): 14 s (24 k-points) and 29 s (90 k-points) on 4 vCPUs (Intel Xeon 6975P-C).", "r²SCAN single point with band energies, 3 runs (20 atoms, 24 k-points): from 25 s (bands at 10 k-points) to 36 s (bands at 57 k-points) on 4 vCPUs, summing to 96 s.", "r²SCAN+SOC single point with band energies, 12 runs (20 atoms, 24 k-points): from 16 s (bands at 5 k-points) to 4.0 min (bands at 79 k-points) on 16 vCPUs, summing to 16 min.", "Gaussian-process model of a hybrid's correction to the bands, 3 runs: 2 to 3 s each on 4 vCPUs (AMD EPYC), summing to 8 s.", "HSE06+SOC single point with band energies, 2 runs (20 atoms, 8 k-points, light settings): 2.8 min (bands at 18 k-points) and 3.0 min (bands at 12 k-points) on 32 vCPUs (AMD EPYC).", "BoltzTraP2, band interpolation and Boltzmann transport, 3 runs (20 atoms, 18 bands): from 11 s to 16 s (both of those: 647 irreducible k-points) on 4 vCPUs (AMD EPYC), summing to 41 s.", "BoltzTraP2, band interpolation and search for valleys (20 atoms, 18 bands, 258 irreducible k-points): 4 s on 4 vCPUs (AMD EPYC).", "Together these used 7.6 vCPU-hours."]}}